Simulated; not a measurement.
{"material": "amorphous Ge₀.₆Al₀.₄O₁.₃₁N₀.₃₃ on 4H-SiC", "family": "amorphous insulators on GaN and silicon carbide", "design": {"channel": "4H-SiC", "host": "Ge", "guest": "Al", "share": 0.4, "nitrogen": 0.2}, "what": "one periodic stack of amorphous Ge₀.₆Al₀.₄O₁.₃₁N₀.₃₃ and 4H-SiC(0001), with two interfaces", "formula": "Al17C120Ge26H24N17O64Si120", "method": "Quenched from the melt with the learned potential PET-MAD, and partly relaxed in r²SCAN with the channel's inner planes held. The barriers use this stack's line-up, HSE06 edges for the channel, and dielectric-dependent PBE0 edges for the vibrating glass. The channel is two mirrored halves, whose backs are capped with hydrogen and face each other across a gap.", "check_against_measurements": {"summary": "Barriers for holes were compared with 18 photoemission values from three groups, mostly of simple oxides on GaN. A change of insulator within one group's values was 0.63 eV off, against 1.03 eV for predicting no change, but among the metal oxides alone it was hardly better than predicting no change. Barriers for electrons failed the same check (1.6 eV off, no better than no change), and oxynitrides, the interface's own dipole and the other properties are unchecked.", "properties": {"barrier for holes": {"bar": "missed, with an error in a change of 0.63 eV, where 0.5 was allowed and predicting no change gives 1.03", "least_change_taken_as_resolved": "0.65 eV"}}, "failed": {"barrier for electrons": "an error in a change of 1.63 eV, against a bar of 0.50 and 1.60 for predicting no change"}}, "known_limit": "Against 12 measured cases on GaN and SiC, ten of this method's conduction edges were within about 0.8 eV, as often high as low. MgO's was about 3 eV too low, and that of an oxide of Al and Ti 1.5 eV too high. So a change in the barrier for electrons between insulators was no better than predicting none.", "caveats": ["By our own rule, a cell is partly crystallised if its cations' strongest Bragg peak is over half a perfect crystal's. Glassy ones have 0.15 to 0.4 of it, and some lie between.", "The hybrid's gaps of these glasses can miss those of real films by about 2 eV either way. Silica's is 9.9 eV against a measured 8.9 (Afanas'ev and Stesmans, 2000), and MgO's barriers on GaN are 2.3 eV for holes and 0.1 for electrons, against a measured 1.2 and 2.8 (Supardan and colleagues, 2019)."], "quench_ps": 14.1, "partly_crystallised": false, "strongest_bragg_peak_of_the_cations": 0.381, "barriers_ev": {"electrons": 0.023, "holes": 2.352}, "r2scan_gap_at_one_k_point_ev": 1.655, "largest_force_left_ev_angstrom": 0.094, "structure_from_learned_potential": {"lattice_angstrom": [[9.228, 5.328, 0.0], [-9.228, 5.328, 0.0], [0.0, 0.0, 44.862]], "sites_fractional": [["Si", 0.0107, 0.5051, 0.6137], ["Si", 0.1677, 0.8355, 0.6092], ["Si", 0.005, 0.0019, 0.61], ["Si", 0.1735, 0.3377, 0.6094], ["Si", 0.3371, 0.6783, 0.612], ["Si", 0.3343, 0.1692, 0.6097], ["Si", 0.5002, 0.5065, 0.6101], ["Si", 0.67, 0.8389, 0.6102], ["Si", 0.5011, 0.0037, 0.6116], ["Si", 0.6635, 0.3361, 0.6132], ["Si", 0.8299, 0.6663, 0.6133], ["Si", 0.8446, 0.1712, 0.6127], ["C", 0.1691, 0.6701, 0.5967], ["C", 0.3356, 0.0029, 0.5961], ["C", 0.1698, 0.1694, 0.5956], ["C", 0.3356, 0.509, 0.597], ["C", 0.5029, 0.8393, 0.5969], ["C", 0.5006, 0.337, 0.5966], ["C", 0.6688, 0.6708, 0.5967], ["C", 0.8384, 0.0042, 0.5968], ["C", 0.6718, 0.171, 0.5998], ["C", 0.8367, 0.5007, 0.5999], ["C", 0.9984, 0.8318, 0.5972], ["C", 0.0052, 0.338, 0.5974], ["Si", 0.1667, 0.6666, 0.5549], ["Si", 0.3339, 0.0004, 0.5545], ["Si", 0.1671, 0.167, 0.5542], ["Si", 0.3337, 0.5021, 0.5548], ["Si", 0.5, 0.8341, 0.5549], ["Si", 0.5002, 0.3339, 0.5548], ["Si", 0.6674, 0.6674, 0.5549], ["Si", 0.8343, 0.001, 0.5549], ["Si", 0.6678, 0.1677, 0.556], ["Si", 0.834, 0.5, 0.5562], ["Si", 0.9988, 0.8323, 0.555], ["Si", 0.0004, 0.3342, 0.5552], ["C", 0.1667, 0.5, 0.5408], ["C", 0.3333, 0.8333, 0.5408], ["C", 0.1667, 1.0, 0.5408], ["C", 0.3333, 0.3333, 0.5408], ["C", 0.5, 0.6667, 0.5408], ["C", 0.5, 0.1667, 0.5408], ["C", 0.6667, 0.5, 0.5408], ["C", 0.8333, 0.8333, 0.5408], ["C", 0.6667, 1.0, 0.5408], ["C", 0.8333, 0.3333, 0.5408], ["C", 0.0, 0.6667, 0.5408], ["C", 0.0, 0.1667, 0.5408], ["Si", 0.1667, 0.5, 0.4986], ["Si", 0.3333, 0.8333, 0.4986], ["Si", 0.1667, 1.0, 0.4986], ["Si", 0.3333, 0.3333, 0.4986], ["Si", 0.5, 0.6667, 0.4986], ["Si", 0.5, 0.1667, 0.4986], ["Si", 0.6667, 0.5, 0.4986], ["Si", 0.8333, 0.8333, 0.4986], ["Si", 0.6667, 1.0, 0.4986], ["Si", 0.8333, 0.3333, 0.4986], ["Si", 0.0, 0.6667, 0.4986], ["Si", 0.0, 0.1667, 0.4986], ["C", 0.1667, 0.6667, 0.4845], ["C", 0.3333, 0.0, 0.4845], ["C", 0.1667, 0.1667, 0.4845], ["C", 0.3333, 0.5, 0.4845], ["C", 0.5, 0.8333, 0.4845], ["C", 0.5, 0.3333, 0.4845], ["C", 0.6667, 0.6667, 0.4845], ["C", 0.8333, 0.0, 0.4845], ["C", 0.6667, 0.1667, 0.4845], ["C", 0.8333, 0.5, 0.4845], ["C", 0.0, 0.8333, 0.4845], ["C", 0.0, 0.3333, 0.4845], ["Si", 0.1667, 0.6667, 0.4425], ["Si", 0.3333, 0.0, 0.4425], ["Si", 0.1667, 0.1667, 0.4425], ["Si", 0.3333, 0.5, 0.4425], ["Si", 0.5, 0.8333, 0.4425], ["Si", 0.5, 0.3333, 0.4425], ["Si", 0.6667, 0.6667, 0.4425], ["Si", 0.8333, 0.0, 0.4425], ["Si", 0.6667, 0.1667, 0.4425], ["Si", 0.8333, 0.5, 0.4425], ["Si", 0.0, 0.8333, 0.4425], ["Si", 0.0, 0.3333, 0.4425], ["C", 1.0, 0.5, 0.4286], ["C", 0.1667, 0.8333, 0.4286], ["C", 0.0, 0.0, 0.4286], ["C", 0.1667, 0.3333, 0.4286], ["C", 0.3333, 0.6667, 0.4286], ["C", 0.3333, 0.1667, 0.4286], ["C", 0.5, 0.5, 0.4286], ["C", 0.6667, 0.8333, 0.4286], ["C", 0.5, 1.0, 0.4286], ["C", 0.6667, 0.3333, 0.4286], ["C", 0.8333, 0.6667, 0.4286], ["C", 0.8333, 0.1667, 0.4286], ["Si", 1.0, 0.5, 0.3864], ["Si", 0.1667, 0.8333, 0.3864], ["Si", 0.0, 0.0, 0.3864], ["Si", 0.1667, 0.3333, 0.3864], ["Si", 0.3333, 0.6667, 0.3864], ["Si", 0.3333, 0.1667, 0.3864], ["Si", 0.5, 0.5, 0.3864], ["Si", 0.6667, 0.8333, 0.3864], ["Si", 0.5, 1.0, 0.3864], ["Si", 0.6667, 0.3333, 0.3864], ["Si", 0.8333, 0.6667, 0.3864], ["Si", 0.8333, 0.1667, 0.3864], ["C", 0.1667, 0.6667, 0.3723], ["C", 0.3333, 0.0, 0.3723], ["C", 0.1667, 0.1667, 0.3723], ["C", 0.3333, 0.5, 0.3723], ["C", 0.5, 0.8333, 0.3723], ["C", 0.5, 0.3333, 0.3723], ["C", 0.6667, 0.6667, 0.3723], ["C", 0.8333, 0.0, 0.3723], ["C", 0.6667, 0.1667, 0.3723], ["C", 0.8333, 0.5, 0.3723], ["C", 0.0, 0.8333, 0.3723], ["C", 0.0, 0.3333, 0.3723], ["H", 0.1667, 0.6667, 0.3484], ["H", 0.3333, 0.0, 0.3484], ["H", 0.1667, 0.1667, 0.3484], ["H", 0.3333, 0.5, 0.3484], ["H", 0.5, 0.8333, 0.3484], ["H", 0.5, 0.3333, 0.3484], ["H", 0.6667, 0.6667, 0.3484], ["H", 0.8333, 0.0, 0.3484], ["H", 0.6667, 0.1667, 0.3484], ["H", 0.8333, 0.5, 0.3484], ["H", 0.0, 0.8333, 0.3484], ["H", 0.0, 0.3333, 0.3484], ["Si", 0.9954, 0.5017, 0.999], ["Si", 0.1684, 0.8358, 0.9981], ["Si", 0.9999, 0.001, 0.0002], ["Si", 0.1661, 0.3364, 0.0002], ["Si", 0.3382, 0.6701, 0.9976], ["Si", 0.3331, 0.1651, 0.9991], ["Si", 0.4986, 0.4991, 0.0002], ["Si", 0.6668, 0.8325, 0.001], ["Si", 0.4989, 0.0008, 0.0017], ["Si", 0.6654, 0.3353, 0.0019], ["Si", 0.8377, 0.6742, 0.0013], ["Si", 0.829, 0.1689, 0.0002], ["C", 0.1683, 0.6672, 0.0115], ["C", 0.3315, 0.9989, 0.0143], ["C", 0.1669, 0.1696, 0.0132], ["C", 0.3335, 0.5032, 0.0135], ["C", 0.4993, 0.8325, 0.0139], ["C", 0.4978, 0.3333, 0.0141], ["C", 0.6658, 0.6659, 0.0144], ["C", 0.8326, 0.0024, 0.0136], ["C", 0.6649, 0.1681, 0.0152], ["C", 0.8329, 0.5029, 0.0148], ["C", 0.0044, 0.8377, 0.0147], ["C", 0.9983, 0.3352, 0.0132], ["Si", 0.1673, 0.6669, 0.0551], ["Si", 0.3323, 0.9995, 0.0561], ["Si", 0.1668, 0.1671, 0.0557], ["Si", 0.3334, 0.5011, 0.0559], ["Si", 0.4991, 0.8323, 0.0561], ["Si", 0.4994, 0.3332, 0.0562], ["Si", 0.6664, 0.6661, 0.0563], ["Si", 0.8334, 0.0005, 0.056], ["Si", 0.6664, 0.167, 0.0567], ["Si", 0.8336, 0.5007, 0.0564], ["Si", 0.0014, 0.8343, 0.0562], ["Si", 0.9997, 0.3337, 0.0558], ["C", 0.1667, 0.5, 0.07], ["C", 0.3333, 0.8333, 0.07], ["C", 0.1667, 1.0, 0.07], ["C", 0.3333, 0.3333, 0.07], ["C", 0.5, 0.6667, 0.07], ["C", 0.5, 0.1667, 0.07], ["C", 0.6667, 0.5, 0.07], ["C", 0.8333, 0.8333, 0.07], ["C", 0.6667, 1.0, 0.07], ["C", 0.8333, 0.3333, 0.07], ["C", 0.0, 0.6667, 0.07], ["C", 0.0, 0.1667, 0.07], ["Si", 0.1667, 0.5, 0.1122], ["Si", 0.3333, 0.8333, 0.1122], ["Si", 0.1667, 1.0, 0.1122], ["Si", 0.3333, 0.3333, 0.1122], ["Si", 0.5, 0.6667, 0.1122], ["Si", 0.5, 0.1667, 0.1122], ["Si", 0.6667, 0.5, 0.1122], ["Si", 0.8333, 0.8333, 0.1122], ["Si", 0.6667, 1.0, 0.1122], ["Si", 0.8333, 0.3333, 0.1122], ["Si", 0.0, 0.6667, 0.1122], ["Si", 0.0, 0.1667, 0.1122], ["C", 0.1667, 0.6667, 0.1263], ["C", 0.3333, 0.0, 0.1263], ["C", 0.1667, 0.1667, 0.1263], ["C", 0.3333, 0.5, 0.1263], ["C", 0.5, 0.8333, 0.1263], ["C", 0.5, 0.3333, 0.1263], ["C", 0.6667, 0.6667, 0.1263], ["C", 0.8333, 0.0, 0.1263], ["C", 0.6667, 0.1667, 0.1263], ["C", 0.8333, 0.5, 0.1263], ["C", 0.0, 0.8333, 0.1263], ["C", 0.0, 0.3333, 0.1263], ["Si", 0.1667, 0.6667, 0.1684], ["Si", 0.3333, 0.0, 0.1684], ["Si", 0.1667, 0.1667, 0.1684], ["Si", 0.3333, 0.5, 0.1684], ["Si", 0.5, 0.8333, 0.1684], ["Si", 0.5, 0.3333, 0.1684], ["Si", 0.6667, 0.6667, 0.1684], ["Si", 0.8333, 0.0, 0.1684], ["Si", 0.6667, 0.1667, 0.1684], ["Si", 0.8333, 0.5, 0.1684], ["Si", 0.0, 0.8333, 0.1684], ["Si", 0.0, 0.3333, 0.1684], ["C", 1.0, 0.5, 0.1823], ["C", 0.1667, 0.8333, 0.1823], ["C", 0.0, 0.0, 0.1823], ["C", 0.1667, 0.3333, 0.1823], ["C", 0.3333, 0.6667, 0.1823], ["C", 0.3333, 0.1667, 0.1823], ["C", 0.5, 0.5, 0.1823], ["C", 0.6667, 0.8333, 0.1823], ["C", 0.5, 1.0, 0.1823], ["C", 0.6667, 0.3333, 0.1823], ["C", 0.8333, 0.6667, 0.1823], ["C", 0.8333, 0.1667, 0.1823], ["Si", 1.0, 0.5, 0.2245], ["Si", 0.1667, 0.8333, 0.2245], ["Si", 0.0, 0.0, 0.2245], ["Si", 0.1667, 0.3333, 0.2245], ["Si", 0.3333, 0.6667, 0.2245], ["Si", 0.3333, 0.1667, 0.2245], ["Si", 0.5, 0.5, 0.2245], ["Si", 0.6667, 0.8333, 0.2245], ["Si", 0.5, 1.0, 0.2245], ["Si", 0.6667, 0.3333, 0.2245], ["Si", 0.8333, 0.6667, 0.2245], ["Si", 0.8333, 0.1667, 0.2245], ["C", 0.1667, 0.6667, 0.2386], ["C", 0.3333, 0.0, 0.2386], ["C", 0.1667, 0.1667, 0.2386], ["C", 0.3333, 0.5, 0.2386], ["C", 0.5, 0.8333, 0.2386], ["C", 0.5, 0.3333, 0.2386], ["C", 0.6667, 0.6667, 0.2386], ["C", 0.8333, 0.0, 0.2386], ["C", 0.6667, 0.1667, 0.2386], ["C", 0.8333, 0.5, 0.2386], ["C", 0.0, 0.8333, 0.2386], ["C", 0.0, 0.3333, 0.2386], ["H", 0.1667, 0.6667, 0.2624], ["H", 0.3333, 0.0, 0.2624], ["H", 0.1667, 0.1667, 0.2624], ["H", 0.3333, 0.5, 0.2624], ["H", 0.5, 0.8333, 0.2624], ["H", 0.5, 0.3333, 0.2624], ["H", 0.6667, 0.6667, 0.2624], ["H", 0.8333, 0.0, 0.2624], ["H", 0.6667, 0.1667, 0.2624], ["H", 0.8333, 0.5, 0.2624], ["H", 0.0, 0.8333, 0.2624], ["H", 0.0, 0.3333, 0.2624], ["Ge", 0.375, 0.8603, 0.6747], ["Ge", 0.01, 0.8549, 0.9436], ["O", 0.857, 0.7632, 0.7431], ["N", 0.2254, 0.7291, 0.6996], ["Al", 0.7491, 0.6565, 0.8966], ["Al", 0.3134, 0.0306, 0.9355], ["O", 0.1366, 0.1967, 0.6936], ["O", 0.6686, 0.8237, 0.965], ["O", 0.6707, 0.853, 0.6458], ["O", 0.3376, 0.7046, 0.6484], ["Ge", 0.0286, 0.1446, 0.8447], ["N", 0.2679, 0.0849, 0.7975], ["N", 0.8509, 0.6849, 0.9634], ["O", 0.1076, 0.3233, 0.7579], ["O", 0.3429, 0.3702, 0.7765], ["O", 0.9104, 0.8106, 0.9086], ["Ge", 0.2938, 0.3562, 0.6775], ["N", 0.9013, 0.0086, 0.8697], ["O", 0.1698, 0.3544, 0.9631], ["Ge", 0.7917, 0.6577, 0.7756], ["O", 0.1888, 0.4914, 0.8091], ["N", 0.8233, 0.3465, 0.7559], ["O", 0.8735, 0.1748, 0.6489], ["O", 0.5228, 0.8744, 0.697], ["Al", 0.8822, 0.9801, 0.7841], ["Ge", 0.6711, 0.8666, 0.6842], ["O", 0.6747, 0.706, 0.6951], ["Ge", 0.9158, 0.7209, 0.8311], ["Ge", 0.5088, 0.6605, 0.8135], ["Ge", 0.6082, 0.4606, 0.8444], ["Ge", 0.0027, 0.3963, 0.7428], ["O", 0.1829, 0.1198, 0.857], ["O", 0.2614, 0.1005, 0.7413], ["Al", 0.2596, 0.4938, 0.7743], ["O", 0.3586, 0.7012, 0.868], ["Al", 0.9342, 0.3281, 0.9368], ["O", 0.3543, 0.9364, 0.8472], ["Al", 0.1781, 0.1907, 0.7729], ["O", 0.6735, 0.3427, 0.965], ["N", 0.0596, 0.3201, 0.8568], ["O", 0.769, 0.5247, 0.6997], ["N", 0.4713, 0.5306, 0.8441], ["O", 0.6574, 0.9749, 0.9196], ["Ge", 0.118, 0.36, 0.8941], ["Ge", 0.7077, 0.371, 0.7285], ["O", 0.9741, 0.2092, 0.9141], ["N", 0.585, 0.682, 0.9048], ["O", 0.1669, 0.5775, 0.7536], ["O", 0.7505, 0.5059, 0.9126], ["Al", 0.5201, 0.3934, 0.7787], ["O", 0.6682, 0.4904, 0.753], ["O", 0.8594, 0.3335, 0.8182], ["O", 0.4518, 0.3508, 0.6893], ["N", 0.3486, 0.6665, 0.9541], ["O", 0.3274, 0.1591, 0.6466], ["Al", 0.1616, 0.6591, 0.936], ["Al", 0.4759, 0.1949, 0.6758], ["O", 0.6296, 0.3358, 0.6497], ["Al", 0.0397, 0.9568, 0.8834], ["O", 0.6175, 0.6001, 0.7936], ["O", 0.0182, 0.0347, 0.7566], ["O", 0.0406, 0.5139, 0.6498], ["Al", 0.7105, 0.2764, 0.7934], ["Ge", 0.1512, 0.5479, 0.6824], ["Ge", 0.0832, 0.9355, 0.7366], ["O", 0.7639, 0.2552, 0.9144], ["O", 0.5336, 0.2343, 0.7653], ["Al", 0.6354, 0.1159, 0.9404], ["O", 0.9947, 0.9894, 0.964], ["Ge", 0.8102, 0.5119, 0.9483], ["N", 0.0194, 0.0025, 0.6479], ["Al", 0.635, 0.4995, 0.6677], ["Al", 0.5516, 0.911, 0.7809], ["O", 0.0796, 0.4817, 0.9138], ["Ge", 0.3329, 0.4819, 0.9441], ["Ge", 0.2418, 0.761, 0.7399], ["O", 0.4911, 0.0086, 0.6484], ["O", 0.1565, 0.003, 0.9156], ["Ge", 0.5662, 0.7922, 0.9332], ["N", 0.1715, 0.8369, 0.9583], ["O", 0.5033, 0.0007, 0.9658], ["O", 0.4822, 0.4913, 0.9633], ["O", 0.4869, 0.1111, 0.9169], ["N", 0.9789, 0.501, 0.9597], ["O", 0.8363, 0.0097, 0.6973], ["N", 0.7687, 0.6252, 0.8566], ["Ge", 0.8434, 0.7185, 0.7034], ["O", 0.6102, 0.37, 0.8112], ["O", 0.554, 0.3174, 0.8693], ["Ge", 0.1549, 0.9697, 0.668], ["O", 0.2867, 0.5028, 0.6932], ["O", 0.6022, 0.2293, 0.7054], ["O", 0.1815, 0.3349, 0.6456], ["O", 0.0004, 0.4169, 0.7044], ["O", 0.8004, 0.646, 0.6493], ["O", 0.7205, 0.9468, 0.7708], ["Ge", 0.3714, 0.0612, 0.7668], ["Ge", 0.2145, 0.7496, 0.866], ["N", 0.0266, 0.8698, 0.6991], ["O", 0.1157, 0.8081, 0.7549], ["O", 0.8947, 0.6089, 0.7994], ["O", 0.4243, 0.6694, 0.7805], ["O", 0.8714, 0.826, 0.8027], ["N", 0.3995, 0.9078, 0.7598], ["O", 0.1706, 0.8389, 0.6459], ["O", 0.3264, 0.0123, 0.6885], ["O", 0.0199, 0.1331, 0.8056], ["O", 0.205, 0.7733, 0.9043], ["Al", 0.8012, 0.0824, 0.8913], ["O", 0.0645, 0.5943, 0.8499], ["Ge", 0.4293, 0.5893, 0.8793], ["Ge", 0.974, 0.1149, 0.671], ["Ge", 0.2317, 0.0087, 0.8332], ["O", 0.3354, 0.1555, 0.9636], ["O", 0.8146, 0.1825, 0.9638], ["O", 0.4971, 0.5094, 0.6462], ["Ge", 0.0362, 0.4377, 0.8298], ["Al", 0.5469, 0.9921, 0.8385], ["N", 0.0807, 0.8464, 0.8521], ["Al", 0.616, 0.2223, 0.8892], ["N", 0.3081, 0.4337, 0.9045], ["O", 0.6605, 0.0989, 0.8679], ["O", 0.5945, 0.0831, 0.8038], ["O", 0.5585, 0.8444, 0.8219]]}, "structure_after_r2scan": {"lattice_angstrom": [[9.228, 5.328, 0.0], [-9.228, 5.328, 0.0], [0.0, 0.0, 44.862]], "sites_fractional": [["Si", 0.0096, 0.5021, 0.6132], ["Si", 0.1666, 0.8325, 0.6089], ["Si", 0.0036, 0.9989, 0.6098], ["Si", 0.1723, 0.3347, 0.6092], ["Si", 0.3361, 0.6751, 0.6114], ["Si", 0.3331, 0.1662, 0.6094], ["Si", 0.4991, 0.5035, 0.6099], ["Si", 0.6689, 0.8362, 0.6101], ["Si", 0.5001, 0.0013, 0.6113], ["Si", 0.6627, 0.3329, 0.6126], ["Si", 0.8286, 0.6631, 0.6132], ["Si", 0.8435, 0.1683, 0.6124], ["C", 0.1681, 0.6676, 0.5965], ["C", 0.3347, 0.0004, 0.596], ["C", 0.1685, 0.1668, 0.5955], ["C", 0.3347, 0.5061, 0.5969], ["C", 0.5024, 0.8371, 0.5968], ["C", 0.4999, 0.3347, 0.5964], ["C", 0.6678, 0.6686, 0.5967], ["C", 0.8369, 0.0014, 0.5968], ["C", 0.671, 0.1685, 0.5997], ["C", 0.8359, 0.4983, 0.5997], ["C", 0.9974, 0.8291, 0.5971], ["C", 0.0041, 0.3354, 0.5973], ["Si", 0.1666, 0.6662, 0.5548], ["Si", 0.3337, 1.0, 0.5544], ["Si", 0.1669, 0.1666, 0.5542], ["Si", 0.3336, 0.5016, 0.5548], ["Si", 0.4999, 0.8338, 0.5548], ["Si", 0.4999, 0.3334, 0.5547], ["Si", 0.6672, 0.667, 0.5549], ["Si", 0.8341, 0.0004, 0.5548], ["Si", 0.6677, 0.1671, 0.5558], ["Si", 0.834, 0.4995, 0.5561], ["Si", 0.9985, 0.8317, 0.5549], ["Si", 0.0003, 0.3337, 0.5551], ["C", 0.1667, 0.5, 0.5408], ["C", 0.3333, 0.8333, 0.5408], ["C", 0.1667, 1.0, 0.5408], ["C", 0.3333, 0.3333, 0.5408], ["C", 0.5, 0.6667, 0.5408], ["C", 0.5, 0.1667, 0.5408], ["C", 0.6667, 0.5, 0.5408], ["C", 0.8333, 0.8333, 0.5408], ["C", 0.6667, 1.0, 0.5408], ["C", 0.8333, 0.3333, 0.5408], ["C", 0.0, 0.6667, 0.5408], ["C", 0.0, 0.1667, 0.5408], ["Si", 0.1667, 0.5, 0.4986], ["Si", 0.3333, 0.8333, 0.4986], ["Si", 0.1667, 1.0, 0.4986], ["Si", 0.3333, 0.3333, 0.4986], ["Si", 0.5, 0.6667, 0.4986], ["Si", 0.5, 0.1667, 0.4986], ["Si", 0.6667, 0.5, 0.4986], ["Si", 0.8333, 0.8333, 0.4986], ["Si", 0.6667, 1.0, 0.4986], ["Si", 0.8333, 0.3333, 0.4986], ["Si", 0.0, 0.6667, 0.4986], ["Si", 0.0, 0.1667, 0.4986], ["C", 0.1667, 0.6667, 0.4845], ["C", 0.3333, 0.0, 0.4845], ["C", 0.1667, 0.1667, 0.4845], ["C", 0.3333, 0.5, 0.4845], ["C", 0.5, 0.8333, 0.4845], ["C", 0.5, 0.3333, 0.4845], ["C", 0.6667, 0.6667, 0.4845], ["C", 0.8333, 0.0, 0.4845], ["C", 0.6667, 0.1667, 0.4845], ["C", 0.8333, 0.5, 0.4845], ["C", 0.0, 0.8333, 0.4845], ["C", 0.0, 0.3333, 0.4845], ["Si", 0.1667, 0.6667, 0.4425], ["Si", 0.3333, 0.0, 0.4425], ["Si", 0.1667, 0.1667, 0.4425], ["Si", 0.3333, 0.5, 0.4425], ["Si", 0.5, 0.8333, 0.4425], ["Si", 0.5, 0.3333, 0.4425], ["Si", 0.6667, 0.6667, 0.4425], ["Si", 0.8333, 0.0, 0.4425], ["Si", 0.6667, 0.1667, 0.4425], ["Si", 0.8333, 0.5, 0.4425], ["Si", 0.0, 0.8333, 0.4425], ["Si", 0.0, 0.3333, 0.4425], ["C", 1.0, 0.5, 0.4286], ["C", 0.1667, 0.8333, 0.4286], ["C", 0.0, 0.0, 0.4286], ["C", 0.1667, 0.3333, 0.4286], ["C", 0.3333, 0.6667, 0.4286], ["C", 0.3333, 0.1667, 0.4286], ["C", 0.5, 0.5, 0.4286], ["C", 0.6667, 0.8333, 0.4286], ["C", 0.5, 1.0, 0.4286], ["C", 0.6667, 0.3333, 0.4286], ["C", 0.8333, 0.6667, 0.4286], ["C", 0.8333, 0.1667, 0.4286], ["Si", 1.0, 0.5, 0.3864], ["Si", 0.1667, 0.8333, 0.3864], ["Si", 0.0, 0.0, 0.3864], ["Si", 0.1667, 0.3333, 0.3864], ["Si", 0.3333, 0.6667, 0.3864], ["Si", 0.3333, 0.1667, 0.3864], ["Si", 0.5, 0.5, 0.3864], ["Si", 0.6667, 0.8333, 0.3864], ["Si", 0.5, 1.0, 0.3864], ["Si", 0.6667, 0.3333, 0.3864], ["Si", 0.8333, 0.6667, 0.3864], ["Si", 0.8333, 0.1667, 0.3864], ["C", 0.1667, 0.6667, 0.3723], ["C", 0.3333, 0.0, 0.3723], ["C", 0.1667, 0.1667, 0.3723], ["C", 0.3333, 0.5, 0.3723], ["C", 0.5, 0.8333, 0.3723], ["C", 0.5, 0.3333, 0.3723], ["C", 0.6667, 0.6667, 0.3723], ["C", 0.8333, 0.0, 0.3723], ["C", 0.6667, 0.1667, 0.3723], ["C", 0.8333, 0.5, 0.3723], ["C", 0.0, 0.8333, 0.3723], ["C", 0.0, 0.3333, 0.3723], ["H", 0.1667, 0.6667, 0.3484], ["H", 0.3333, 0.0, 0.3484], ["H", 0.1667, 0.1667, 0.3484], ["H", 0.3333, 0.5, 0.3484], ["H", 0.5, 0.8333, 0.3484], ["H", 0.5, 0.3333, 0.3484], ["H", 0.6667, 0.6667, 0.3484], ["H", 0.8333, 0.0, 0.3484], ["H", 0.6667, 0.1667, 0.3484], ["H", 0.8333, 0.5, 0.3484], ["H", 0.0, 0.8333, 0.3484], ["H", 0.0, 0.3333, 0.3484], ["Si", 0.9927, 0.4977, 0.9986], ["Si", 0.1669, 0.8327, 0.9981], ["Si", 0.9982, 0.998, 0.9999], ["Si", 0.1633, 0.3319, 0.0003], ["Si", 0.3366, 0.6665, 0.9977], ["Si", 0.3318, 0.1623, 0.999], ["Si", 0.4966, 0.4954, 0.0003], ["Si", 0.6648, 0.8292, 0.0008], ["Si", 0.4975, 0.9982, 0.0018], ["Si", 0.6632, 0.333, 0.002], ["Si", 0.8356, 0.6714, 0.0012], ["Si", 0.8267, 0.1652, 0.0001], ["C", 0.1663, 0.6638, 0.0112], ["C", 0.3304, 0.9965, 0.0143], ["C", 0.1653, 0.1664, 0.0131], ["C", 0.3315, 0.4997, 0.0134], ["C", 0.4982, 0.8302, 0.0138], ["C", 0.4958, 0.3304, 0.0142], ["C", 0.664, 0.6631, 0.0143], ["C", 0.8311, 0.9994, 0.0133], ["C", 0.6635, 0.1659, 0.015], ["C", 0.8316, 0.5006, 0.0148], ["C", 0.0028, 0.8352, 0.0146], ["C", 0.9961, 0.332, 0.013], ["Si", 0.167, 0.6661, 0.0551], ["Si", 0.332, 0.9991, 0.056], ["Si", 0.1665, 0.1664, 0.0557], ["Si", 0.3331, 0.5005, 0.0559], ["Si", 0.4988, 0.8318, 0.0561], ["Si", 0.4989, 0.3326, 0.0562], ["Si", 0.666, 0.6655, 0.0562], ["Si", 0.833, 0.0, 0.0559], ["Si", 0.6661, 0.1665, 0.0566], ["Si", 0.8333, 0.5002, 0.0564], ["Si", 0.0012, 0.834, 0.0562], ["Si", 0.999, 0.333, 0.0558], ["C", 0.1667, 0.5, 0.07], ["C", 0.3333, 0.8333, 0.07], ["C", 0.1667, 1.0, 0.07], ["C", 0.3333, 0.3333, 0.07], ["C", 0.5, 0.6667, 0.07], ["C", 0.5, 0.1667, 0.07], ["C", 0.6667, 0.5, 0.07], ["C", 0.8333, 0.8333, 0.07], ["C", 0.6667, 1.0, 0.07], ["C", 0.8333, 0.3333, 0.07], ["C", 0.0, 0.6667, 0.07], ["C", 0.0, 0.1667, 0.07], ["Si", 0.1667, 0.5, 0.1122], ["Si", 0.3333, 0.8333, 0.1122], ["Si", 0.1667, 1.0, 0.1122], ["Si", 0.3333, 0.3333, 0.1122], ["Si", 0.5, 0.6667, 0.1122], ["Si", 0.5, 0.1667, 0.1122], ["Si", 0.6667, 0.5, 0.1122], ["Si", 0.8333, 0.8333, 0.1122], ["Si", 0.6667, 1.0, 0.1122], ["Si", 0.8333, 0.3333, 0.1122], ["Si", 0.0, 0.6667, 0.1122], ["Si", 0.0, 0.1667, 0.1122], ["C", 0.1667, 0.6667, 0.1263], ["C", 0.3333, 0.0, 0.1263], ["C", 0.1667, 0.1667, 0.1263], ["C", 0.3333, 0.5, 0.1263], ["C", 0.5, 0.8333, 0.1263], ["C", 0.5, 0.3333, 0.1263], ["C", 0.6667, 0.6667, 0.1263], ["C", 0.8333, 0.0, 0.1263], ["C", 0.6667, 0.1667, 0.1263], ["C", 0.8333, 0.5, 0.1263], ["C", 0.0, 0.8333, 0.1263], ["C", 0.0, 0.3333, 0.1263], ["Si", 0.1667, 0.6667, 0.1684], ["Si", 0.3333, 0.0, 0.1684], ["Si", 0.1667, 0.1667, 0.1684], ["Si", 0.3333, 0.5, 0.1684], ["Si", 0.5, 0.8333, 0.1684], ["Si", 0.5, 0.3333, 0.1684], ["Si", 0.6667, 0.6667, 0.1684], ["Si", 0.8333, 0.0, 0.1684], ["Si", 0.6667, 0.1667, 0.1684], ["Si", 0.8333, 0.5, 0.1684], ["Si", 0.0, 0.8333, 0.1684], ["Si", 0.0, 0.3333, 0.1684], ["C", 1.0, 0.5, 0.1823], ["C", 0.1667, 0.8333, 0.1823], ["C", 0.0, 0.0, 0.1823], ["C", 0.1667, 0.3333, 0.1823], ["C", 0.3333, 0.6667, 0.1823], ["C", 0.3333, 0.1667, 0.1823], ["C", 0.5, 0.5, 0.1823], ["C", 0.6667, 0.8333, 0.1823], ["C", 0.5, 1.0, 0.1823], ["C", 0.6667, 0.3333, 0.1823], ["C", 0.8333, 0.6667, 0.1823], ["C", 0.8333, 0.1667, 0.1823], ["Si", 1.0, 0.5, 0.2245], ["Si", 0.1667, 0.8333, 0.2245], ["Si", 0.0, 0.0, 0.2245], ["Si", 0.1667, 0.3333, 0.2245], ["Si", 0.3333, 0.6667, 0.2245], ["Si", 0.3333, 0.1667, 0.2245], ["Si", 0.5, 0.5, 0.2245], ["Si", 0.6667, 0.8333, 0.2245], ["Si", 0.5, 1.0, 0.2245], ["Si", 0.6667, 0.3333, 0.2245], ["Si", 0.8333, 0.6667, 0.2245], ["Si", 0.8333, 0.1667, 0.2245], ["C", 0.1667, 0.6667, 0.2386], ["C", 0.3333, 0.0, 0.2386], ["C", 0.1667, 0.1667, 0.2386], ["C", 0.3333, 0.5, 0.2386], ["C", 0.5, 0.8333, 0.2386], ["C", 0.5, 0.3333, 0.2386], ["C", 0.6667, 0.6667, 0.2386], ["C", 0.8333, 0.0, 0.2386], ["C", 0.6667, 0.1667, 0.2386], ["C", 0.8333, 0.5, 0.2386], ["C", 0.0, 0.8333, 0.2386], ["C", 0.0, 0.3333, 0.2386], ["H", 0.1667, 0.6667, 0.2624], ["H", 0.3333, 0.0, 0.2624], ["H", 0.1667, 0.1667, 0.2624], ["H", 0.3333, 0.5, 0.2624], ["H", 0.5, 0.8333, 0.2624], ["H", 0.5, 0.3333, 0.2624], ["H", 0.6667, 0.6667, 0.2624], ["H", 0.8333, 0.0, 0.2624], ["H", 0.6667, 0.1667, 0.2624], ["H", 0.8333, 0.5, 0.2624], ["H", 0.0, 0.8333, 0.2624], ["H", 0.0, 0.3333, 0.2624], ["Ge", 0.3704, 0.8532, 0.674], ["Ge", 0.0071, 0.8482, 0.9436], ["O", 0.8538, 0.7463, 0.7435], ["N", 0.223, 0.7191, 0.6989], ["Al", 0.7439, 0.6486, 0.8963], ["Al", 0.3093, 0.0213, 0.9364], ["O", 0.1357, 0.1892, 0.6931], ["O", 0.6637, 0.8168, 0.9648], ["O", 0.6695, 0.848, 0.6459], ["O", 0.3355, 0.6995, 0.648], ["Ge", 0.0314, 0.1308, 0.8445], ["N", 0.2671, 0.0667, 0.7978], ["N", 0.8506, 0.6811, 0.9633], ["O", 0.1068, 0.3078, 0.7575], ["O", 0.3407, 0.3521, 0.7772], ["O", 0.9068, 0.8012, 0.9083], ["Ge", 0.2931, 0.3485, 0.6768], ["N", 0.9008, 0.9925, 0.8686], ["O", 0.165, 0.3471, 0.9632], ["Ge", 0.7879, 0.6397, 0.7757], ["O", 0.1854, 0.4845, 0.808], ["N", 0.822, 0.3323, 0.7548], ["O", 0.8726, 0.1699, 0.6487], ["O", 0.5193, 0.8687, 0.6964], ["Al", 0.8818, 0.9622, 0.7844], ["Ge", 0.6683, 0.8608, 0.6841], ["O", 0.6722, 0.7006, 0.6953], ["Ge", 0.9114, 0.701, 0.8312], ["Ge", 0.5043, 0.6402, 0.8137], ["Ge", 0.6032, 0.4427, 0.8447], ["Ge", 0.0022, 0.3807, 0.742], ["O", 0.1811, 0.0999, 0.857], ["O", 0.2607, 0.0835, 0.742], ["Al", 0.2576, 0.4775, 0.7738], ["O", 0.3404, 0.6738, 0.8678], ["Al", 0.9222, 0.3179, 0.9359], ["O", 0.3509, 0.9178, 0.8473], ["Al", 0.1772, 0.1725, 0.7732], ["O", 0.6693, 0.3426, 0.9653], ["N", 0.0712, 0.31, 0.8556], ["O", 0.7653, 0.5158, 0.6994], ["N", 0.4647, 0.511, 0.8444], ["O", 0.6532, 0.9614, 0.9194], ["Ge", 0.1111, 0.3452, 0.894], ["Ge", 0.7095, 0.361, 0.7274], ["O", 0.9569, 0.1953, 0.9122], ["N", 0.578, 0.6723, 0.904], ["O", 0.1691, 0.5614, 0.752], ["O", 0.7463, 0.5009, 0.9127], ["Al", 0.5181, 0.3744, 0.7792], ["O", 0.6649, 0.4723, 0.7532], ["O", 0.8565, 0.3093, 0.8172], ["O", 0.4508, 0.3433, 0.6887], ["N", 0.3456, 0.6578, 0.9535], ["O", 0.3258, 0.1549, 0.6463], ["Al", 0.1543, 0.6471, 0.9363], ["Al", 0.4741, 0.1856, 0.6746], ["O", 0.6277, 0.3294, 0.6491], ["Al", 0.0394, 0.9417, 0.8832], ["O", 0.6149, 0.5811, 0.7943], ["O", 0.0172, 0.0175, 0.7568], ["O", 0.0387, 0.508, 0.6494], ["Al", 0.7061, 0.2559, 0.7925], ["Ge", 0.1497, 0.5387, 0.6816], ["Ge", 0.0824, 0.9192, 0.7366], ["O", 0.7508, 0.25, 0.9155], ["O", 0.5324, 0.2155, 0.7661], ["Al", 0.6305, 0.1015, 0.94], ["O", 0.993, 0.9844, 0.9637], ["Ge", 0.8055, 0.5069, 0.9483], ["N", 0.0158, 0.9957, 0.648], ["Al", 0.6318, 0.4903, 0.6672], ["Al", 0.5469, 0.8882, 0.7811], ["O", 0.0725, 0.4661, 0.9135], ["Ge", 0.3278, 0.4711, 0.9443], ["Ge", 0.2408, 0.7455, 0.7392], ["O", 0.4885, 0.0056, 0.6483], ["O", 0.1533, 0.9924, 0.9156], ["Ge", 0.5562, 0.7775, 0.9335], ["N", 0.1689, 0.8307, 0.9582], ["O", 0.4992, 0.9944, 0.9658], ["O", 0.4792, 0.485, 0.9633], ["O", 0.4768, 0.089, 0.9163], ["N", 0.974, 0.4945, 0.9591], ["O", 0.8336, 0.0042, 0.6972], ["N", 0.7621, 0.6101, 0.8565], ["Ge", 0.8392, 0.7099, 0.7033], ["O", 0.6067, 0.351, 0.8118], ["O", 0.5479, 0.2995, 0.8695], ["Ge", 0.1506, 0.9625, 0.6679], ["O", 0.2862, 0.4954, 0.6925], ["O", 0.6, 0.2203, 0.7046], ["O", 0.1801, 0.3298, 0.6454], ["O", 0.9994, 0.4041, 0.7036], ["O", 0.7974, 0.6394, 0.6493], ["O", 0.7178, 0.9262, 0.7721], ["Ge", 0.3707, 0.0427, 0.7673], ["Ge", 0.2007, 0.7276, 0.866], ["N", 0.0231, 0.8591, 0.6991], ["O", 0.1127, 0.7895, 0.7544], ["O", 0.8897, 0.5891, 0.7996], ["O", 0.4247, 0.6518, 0.7801], ["O", 0.8709, 0.8082, 0.8028], ["N", 0.3981, 0.8898, 0.7595], ["O", 0.1685, 0.8338, 0.6457], ["O", 0.3226, 0.0044, 0.6881], ["O", 0.0219, 0.117, 0.8055], ["O", 0.19, 0.7531, 0.904], ["Al", 0.7949, 0.0564, 0.8902], ["O", 0.0513, 0.5714, 0.8494], ["Ge", 0.4201, 0.5702, 0.8793], ["Ge", 0.9715, 0.1091, 0.6709], ["Ge", 0.2306, 0.9892, 0.8332], ["O", 0.3337, 0.1508, 0.9634], ["O", 0.81, 0.1749, 0.9635], ["O", 0.4956, 0.504, 0.6461], ["Ge", 0.0325, 0.4193, 0.829], ["Al", 0.5426, 0.9738, 0.8385], ["N", 0.0786, 0.8261, 0.8519], ["Al", 0.6069, 0.2023, 0.8892], ["N", 0.3007, 0.4174, 0.9051], ["O", 0.6581, 0.0819, 0.868], ["O", 0.5907, 0.0629, 0.8037], ["O", 0.5504, 0.8229, 0.8226]]}, "definitions": "The barrier for holes is the channel's valence edge less the insulator's, and that for electrons is the insulator's conduction edge less the channel's. By our own rule, the glass's valence edge passes over one filled level for every 20 anions, which in oxides usually puts it 0.2 to 0.7 eV under the highest, and with nitrogen can put it further. Its conduction edge passes over up to as many empty levels that are spread over fewer than ten atoms.", "run_times": ["r²SCAN and HSE06 on the channel's crystal (8 atoms): 8 s on 16 vCPUs (Intel Xeon).", "melt, quench and vibrations of the glass with PET-MAD, 6 runs (119 atoms): 2,184 to 2,567 s each on 4 vCPUs (AMD EPYC).", "r²SCAN relaxation of the glass in the DFT code, 6 runs (119 atoms): 237 to 521 s each on 16 vCPUs (Intel Xeon).", "levels of the glass in the DFT code, once with HSE06 and twice with dielectric-dependent PBE0, 6 runs (119 atoms): 256 to 928 s each on 16 vCPUs (AMD EPYC, Intel Xeon).", "melt and quench of the insulator on the channel with PET-MAD, 10 runs (292 atoms): 1,100 to 2,291 s each on 16 vCPUs (AMD EPYC).", "r²SCAN relaxation of the stack in the DFT code, 10 runs (388 atoms): 215 to 598 s each on 16 vCPUs (AMD EPYC, Intel Xeon)."]}